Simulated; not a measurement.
{"series": "The ions of ZrMe₃₋ₙFₙ, in the gas", "what_changes": "the number of Me ligands that F replaces, n", "about": "These values are gathered from the members' own records, and the series may have further members that aren't given here. A pair of members is compared in the methods that have both. The methods disagree on it if two put it in opposite orders, each by more than any stated margin, and it's otherwise too close to tell if one is within that margin. Signs are counted likewise. A percentage is null where the mean size is within the margin. Agreement between methods doesn't show that they're right.", "quantities": [{"quantity": "the vertical ionisation energy, in eV", "methods_and_checks": ["Single points in PySCF, in a triple-zeta basis with diffuse functions (quadruple zeta for CCSD(T)), on ωB97X-D3(BJ) structures, with a shared spin–orbit shift and, unless the value is vertical, zero-point energy. A member may never have been made. The check that follows covers only the members that are marked as within it. On 24 measured vertical ionisation energies of transition metals' compounds (d⁰ and d¹⁰ halides and oxides, metallocenes and two carbonyls), ωB97M-V is off by a mean of 0.22 eV (2.3%), which passes the limit of 5% that was set beforehand, as do its trends."], "members": [{"member": "ZrMe3", "ωB97M-V": 6.48, "PBE0-D3(BJ)": 6.48, "r²SCAN-D4": 6.48, "B2GP-PLYP-D3(BJ)": 6.5, "CCSD(T)": 6.56}, {"member": "ZrMeF2", "ωB97M-V": 7.56, "PBE0-D3(BJ)": 7.6, "r²SCAN-D4": 7.55, "B2GP-PLYP-D3(BJ)": 7.6, "CCSD(T)": 7.62}, {"member": "ZrF3", "note": "It's within the check.", "ωB97M-V": 8.15, "PBE0-D3(BJ)": 8.24, "r²SCAN-D4": 8.16, "B2GP-PLYP-D3(BJ)": 8.19, "CCSD(T)": 8.19}], "agreement": {"margin": 0.05, "all methods": {"on_each_member's_sign": {"agree": 3, "disagree": 0}, "on_each_pair's_order": {"agree": 3, "disagree": 0}}, "PBE0-D3(BJ) against ωB97M-V": {"on_each_member's_sign": {"agree": 3, "disagree": 0}, "on_each_pair's_order": {"agree": 3, "disagree": 0}, "mean_difference": 0.0433, "mean_absolute_difference_as_percent_of_the_mean_size": 0.6, "mean_absolute_difference_in_changes_between_members_as_percent_of_their_mean_size": 5.4}, "r²SCAN-D4 against ωB97M-V": {"on_each_member's_sign": {"agree": 3, "disagree": 0}, "on_each_pair's_order": {"agree": 3, "disagree": 0}, "mean_difference": 0.0, "mean_absolute_difference_as_percent_of_the_mean_size": 0.1, "mean_absolute_difference_in_changes_between_members_as_percent_of_their_mean_size": 1.2}, "B2GP-PLYP-D3(BJ) against ωB97M-V": {"on_each_member's_sign": {"agree": 3, "disagree": 0}, "on_each_pair's_order": {"agree": 3, "disagree": 0}, "mean_difference": 0.0333, "mean_absolute_difference_as_percent_of_the_mean_size": 0.5, "mean_absolute_difference_in_changes_between_members_as_percent_of_their_mean_size": 1.2}, "CCSD(T) against ωB97M-V": {"on_each_member's_sign": {"agree": 3, "disagree": 0}, "on_each_pair's_order": {"agree": 3, "disagree": 0}, "mean_difference": 0.06, "mean_absolute_difference_as_percent_of_the_mean_size": 0.8, "mean_absolute_difference_in_changes_between_members_as_percent_of_their_mean_size": 2.4}}}, {"quantity": "the adiabatic ionisation energy, in eV", "methods_and_checks": ["Single points in PySCF, in a triple-zeta basis with diffuse functions (quadruple zeta for CCSD(T)), on ωB97X-D3(BJ) structures, with a shared spin–orbit shift and, unless the value is vertical, zero-point energy. A member may never have been made. Each ion has the lowest form that any start reached. Other isomers weren't searched for, and may lie lower. The check that follows covers only the members that are marked as within it. On 23 measured adiabatic ionisation energies of transition metals' compounds (small oxides, carbonyls, Cp compounds and three monofluorides), ωB97M-V is off by a mean of 0.22 eV (2.9%), which passes the limit of 5% that was set beforehand, as do its trends."], "members": [{"member": "ZrMe3", "ωB97M-V": 6.28, "PBE0-D3(BJ)": 6.27, "r²SCAN-D4": 6.27, "B2GP-PLYP-D3(BJ)": 6.28, "CCSD(T)": 6.34}, {"member": "ZrMeF2", "ωB97M-V": 7.25, "PBE0-D3(BJ)": 7.25, "r²SCAN-D4": 7.2, "B2GP-PLYP-D3(BJ)": 7.29, "CCSD(T)": 7.31}, {"member": "ZrF3", "ωB97M-V": 7.88, "PBE0-D3(BJ)": 7.91, "r²SCAN-D4": 7.85, "B2GP-PLYP-D3(BJ)": 7.94, "CCSD(T)": 7.93}], "agreement": {"margin": 0.05, "all methods": {"on_each_member's_sign": {"agree": 3, "disagree": 0}, "on_each_pair's_order": {"agree": 3, "disagree": 0}}, "PBE0-D3(BJ) against ωB97M-V": {"on_each_member's_sign": {"agree": 3, "disagree": 0}, "on_each_pair's_order": {"agree": 3, "disagree": 0}, "mean_difference": 0.00667, "mean_absolute_difference_as_percent_of_the_mean_size": 0.2, "mean_absolute_difference_in_changes_between_members_as_percent_of_their_mean_size": 2.5}, "r²SCAN-D4 against ωB97M-V": {"on_each_member's_sign": {"agree": 3, "disagree": 0}, "on_each_pair's_order": {"agree": 3, "disagree": 0}, "mean_difference": -0.03, "mean_absolute_difference_as_percent_of_the_mean_size": 0.4, "mean_absolute_difference_in_changes_between_members_as_percent_of_their_mean_size": 2.5}, "B2GP-PLYP-D3(BJ) against ωB97M-V": {"on_each_member's_sign": {"agree": 3, "disagree": 0}, "on_each_pair's_order": {"agree": 3, "disagree": 0}, "mean_difference": 0.0333, "mean_absolute_difference_as_percent_of_the_mean_size": 0.5, "mean_absolute_difference_in_changes_between_members_as_percent_of_their_mean_size": 3.8}, "CCSD(T) against ωB97M-V": {"on_each_member's_sign": {"agree": 3, "disagree": 0}, "on_each_pair's_order": {"agree": 3, "disagree": 0}, "mean_difference": 0.0567, "mean_absolute_difference_as_percent_of_the_mean_size": 0.8, "mean_absolute_difference_in_changes_between_members_as_percent_of_their_mean_size": 0.6}}}, {"quantity": "the adiabatic electron affinity, in eV", "methods_and_checks": ["Single points in PySCF, in a triple-zeta basis with diffuse functions (quadruple zeta for CCSD(T)), on ωB97X-D3(BJ) structures, with a shared spin–orbit shift and, unless the value is vertical, zero-point energy. A member may never have been made. Each ion has the lowest form that any start reached. Other isomers weren't searched for, and may lie lower. The check that follows covers only the members that are marked as within it. On 36 measured adiabatic electron affinities of transition metals' compounds (mostly oxides and carbonyls, with only two halides), ωB97M-V is off by a mean of 0.20 eV (9.8%), which passes the limit of 12% that was set beforehand, as do its trends."], "members": [{"member": "ZrMe3", "ωB97M-V": 0.45, "PBE0-D3(BJ)": 0.38, "r²SCAN-D4": 0.35, "B2GP-PLYP-D3(BJ)": 0.54, "CCSD(T)": 0.68}, {"member": "ZrMeF2", "ωB97M-V": 0.8, "PBE0-D3(BJ)": 0.69, "r²SCAN-D4": 0.64, "B2GP-PLYP-D3(BJ)": 0.83, "CCSD(T)": 0.95}, {"member": "ZrF3", "ωB97M-V": 1.01, "PBE0-D3(BJ)": 0.9, "r²SCAN-D4": 0.83, "B2GP-PLYP-D3(BJ)": 1.02, "CCSD(T)": 1.12}], "agreement": {"margin": 0.05, "all methods": {"on_each_member's_sign": {"agree": 3, "disagree": 0}, "on_each_pair's_order": {"agree": 3, "disagree": 0}}, "PBE0-D3(BJ) against ωB97M-V": {"on_each_member's_sign": {"agree": 3, "disagree": 0}, "on_each_pair's_order": {"agree": 3, "disagree": 0}, "mean_difference": -0.0967, "mean_absolute_difference_as_percent_of_the_mean_size": 12.8, "mean_absolute_difference_in_changes_between_members_as_percent_of_their_mean_size": 7.1}, "r²SCAN-D4 against ωB97M-V": {"on_each_member's_sign": {"agree": 3, "disagree": 0}, "on_each_pair's_order": {"agree": 3, "disagree": 0}, "mean_difference": -0.147, "mean_absolute_difference_as_percent_of_the_mean_size": 19.5, "mean_absolute_difference_in_changes_between_members_as_percent_of_their_mean_size": 14.3}, "B2GP-PLYP-D3(BJ) against ωB97M-V": {"on_each_member's_sign": {"agree": 3, "disagree": 0}, "on_each_pair's_order": {"agree": 3, "disagree": 0}, "mean_difference": 0.0433, "mean_absolute_difference_as_percent_of_the_mean_size": 5.8, "mean_absolute_difference_in_changes_between_members_as_percent_of_their_mean_size": 14.3}, "CCSD(T) against ωB97M-V": {"on_each_member's_sign": {"agree": 3, "disagree": 0}, "on_each_pair's_order": {"agree": 3, "disagree": 0}, "mean_difference": 0.163, "mean_absolute_difference_as_percent_of_the_mean_size": 21.7, "mean_absolute_difference_in_changes_between_members_as_percent_of_their_mean_size": 21.4}}}, {"quantity": "the peak of the total cross section for ionisation by electrons, in Å²", "methods_and_checks": ["The binary-encounter-Bethe (BEB) model, on PySCF's Hartree–Fock orbitals with its threshold moved to DFT's ionisation energy, or on G₀W₀'s levels from ωB97X-D3(BJ). Both have core potentials beyond Ne. On 1 measured peak cross section of a transition metal's compound, BEB on Hartree–Fock's levels is off by 0.30 Å² (2.0%), but that is too few to judge."], "members": [{"member": "ZrMe3", "BEB on Hartree–Fock's levels": 14.7, "BEB on G₀W₀'s levels": 16.5}, {"member": "ZrMeF2", "BEB on Hartree–Fock's levels": 8.93, "BEB on G₀W₀'s levels": 10.3}, {"member": "ZrF3", "BEB on Hartree–Fock's levels": 6.55, "BEB on G₀W₀'s levels": 7.85}], "agreement": {"BEB on G₀W₀'s levels against BEB on Hartree–Fock's levels": {"on_each_member's_sign": {"agree": 3, "disagree": 0}, "on_each_pair's_order": {"agree": 3, "disagree": 0}, "mean_difference": 1.49, "mean_absolute_difference_as_percent_of_the_mean_size": 14.8, "mean_absolute_difference_in_changes_between_members_as_percent_of_their_mean_size": 6.1}}}, {"quantity": "the mean static electronic polarisability, in Å³", "methods_and_checks": ["ωB97M-V without its VV10 term, in PySCF, with all electrons in x2c-TZVPPall and diffuse functions. The polarisability is the electronic part alone, from the dipole in small static fields. The check that follows covers only the members that are marked as within it. On 16 measured polarisabilities (of hydrides, halides, three metallocenes and OsO4), ωB97M-V is off by a mean of 0.31 Å³ (3.6%), which passes the limit of 6% that was set beforehand, as do its trends."], "members": [{"member": "ZrMe3", "ωB97M-V": 14.9}, {"member": "ZrMeF2", "ωB97M-V": 9.25}, {"member": "ZrF3", "ωB97M-V": 6.65}]}]}